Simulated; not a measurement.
{"formula": "Ti2Pd2AlSb", "space_group": "I-42d", "property": "point defect", "of": {"defect": "O on Sb's site"}, "method": {"name": "HSE06 supercell at one k-point, with the atoms held where r²SCAN left them after a search in PBEsol, and corrected for its size", "program": "VASP 6.6.1, with our DFT code for the band gap and the permittivities, and pydefect 0.10.1 for the correction"}, "notes": ["Charges from +1 to −3 were calculated, in a supercell of 60 atoms whose images lie 11.4 Å apart. There, at one mean-value k-point, away from Γ, VASP relaxed 22 defect structures with PBEsol, and then, with r²SCAN, the best at each charge that the defect held. A relaxation stops, often at its first step in the second functional, once it is predicted to gain under 4 meV more in the first or 8 meV in the second, and that gain is counted. One that runs out of steps may have up to 50 meV left. The size correction (after Kumagai and Oba) uses a static permittivity of 27 to 28 by axis.", "This method has missed carriers that trap themselves on low-spin Co in its oxides, so it may miss one on Pd here, and a level near a band edge may in truth be deeper.", "Only the nearest neighbours are listed, so longer bonds may be left out.", "The remaining notes are on the crystal's structure and ground state.", "In an intermetallic compound, boride, carbide or silicide of a transition metal, the gap in r²SCAN can be too wide as well as too narrow."], "caution": "Some of these results are doubtful; see the notes after them.", "values": {"host_band_gap_eV": 0.86, "stable_charges": null, "transition_levels": [{"charges": "0/-2", "above_valence_band_eV": null, "below_conduction_band_eV": null}]}, "structure": {"cell": {"a": 6.075, "c": 12.145}, "sites": [["Ti", "8c", 0, 0, 0.2448], ["Pd", "8d", 0.2383, 0.25, 0.125], ["Al", "4a", 0, 0, 0], ["Sb", "4b", 0, 0, 0.5]], "relaxed_in": "r²SCAN", "starting_structure": "a calculated one from the Open Quantum Materials Database"}, "ground_state": {"method": "r²SCAN", "program": "our DFT code", "energy_above_hull_meV_per_atom": 59, "magnetic_order": "none"}, "notes_on_the_results": {"notes": ["VASP then ran HSE06 on four of the defect's structures and on the perfect cell, with the atoms held. Those are the states that were stable in r²SCAN or might become so, and the hybrid hasn't tested any other charge. The valence-band top is the perfect cell's highest level, moved by r²SCAN's step from its k-point to the true top, and the gap of 0.9 eV is HSE06's by our DFT code. These values leave out spin–orbit coupling, which narrows the ground state's gap by 0.03 eV.", "At a charge of −1 it was run only without spin, between two states that have spin. So a lower state there may have been missed, and the level that skips it isn't settled.", "A carrier that is widely spread in r²SCAN isn't shown to be localised in the hybrid. In so small a cell its exchange with itself and the size correction then make its level too deep, so that isn't settled. In our tests such acceptors came out 0.15 to 0.35 eV deeper than measured.", "As the Fermi level rises through the gap, the defect's charge seems to go from 0 to −2. (0/−2) isn't settled, and came out 0.53 eV above the valence-band top and 0.33 eV below the conduction-band bottom. It takes more than one electron at once, but there the charge −1 lies 0.04 eV higher, so near that a negative U isn't shown. No positive state was found to be stable in the gap.", "Counting from the valence-band top, the study from r²SCAN's energies, in the same gap, has (0/−1) at 0.34 eV; (−1/−2) at 0.63 eV.", "At a charge of 0, with one unpaired electron and 62% of the atoms' spin on four Ti, it has 3 Ti at 1.87 to 2.65 Å and 2 Pd at 2.50 to 2.59 Å, where Sb had 4 Pd at 2.67 Å and 6 Ti at 3.04 to 3.10 Å (of which 3 Ti are now 3.91 to 4.32 Å away and 2 Pd are now 2.97 to 3.96 Å away), and lies 1.4 Å off the site, and one Ti atom has moved 0.8 Å towards the defect's site. At a charge of −2, with one unpaired electron and 68% of the atoms' spin on six Ti, it has 3 Ti at 1.89 to 2.09 Å and 1 Pd at 2.36 Å, where Sb had 4 Pd at 2.67 Å and 6 Ti at 3.04 to 3.10 Å (of which 3 Ti are now 3.87 to 4.37 Å away and 3 Pd are now 2.97 to 4.09 Å away), and lies 1.6 Å off the site, and one Ti atom has moved 1.0 Å towards the defect's site.", "The study in r²SCAN has this doubt. By a count of its electrons it could be a donor, but no run at a positive charge gave a state that is counted. r²SCAN's valence band lies above HSE06's, and may cover a donor level. So any level near that band may be wrong, and a positive charge may be stable."], "on_the_method": {"known_error": "Twenty donors' levels were 0.13 eV from measured ones on average, but the eight deeper than 0.1 eV were 0.3 off and the worst 1.2."}}, "run_times": {"this_property": ["Our DFT code, r²SCAN single point (12 atoms, 75 k-points): 6 s on 4 vCPUs (AMD EPYC).", "Our DFT code, HSE06 single point with band energies (12 atoms, 75 k-points, bands at 2 k-points): 3.9 min on 16 vCPUs (Intel Xeon).", "Our DFT code, r²SCAN single point with band energies (12 atoms, 75 k-points, bands at 4 k-points): 15 s on 4 vCPUs (Intel Xeon).", "Our DFT code, r²SCAN DFPT Γ-point phonons, permittivity and Born charges with their ground state (12 atoms, 200 k-points, further k-points of its own for the field's response): 2.5 min on 16 vCPUs (Intel Xeon).", "pydefect, finite-size charge corrections, 27 runs: 1 to 3 s each on 4 vCPUs (AMD EPYC), summing to 54 s.", "Its runs, timed or not, include those on the perfect crystal, and the semilocal search for the defect's structures."]}}